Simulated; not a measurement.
{"formula": "CaEr2S4", "space_group": "Pnma", "property": "refractive index and optical absorption", "method": {"name": "r²SCAN by independent particles, moved to HSE06's gap, without excitons, local fields, phonons or spin–orbit coupling", "program": "our DFT code"}, "notes": ["The 4f electrons of Er are held in the core, so every transition from or to them is missing, and the real crystal can absorb light below these onsets.", "The onsets share the error of HSE06's gap. In our tests on six semiconductors with 4f electrons in the core, HSE06's gap was narrower than the measured one, mostly an edge of absorption, by 0.35 eV on average and by up to 0.6.", "The remaining notes are on the crystal's structure and ground state.", "Er is calculated as trivalent, with its 4f electrons held in the core, so their moment and levels are left out. Its PAW file is pslibrary's, regenerated with an added f projector that was set by agreement with VASP.", "The gap in r²SCAN is typically 20 to 30% too narrow, by our tests."], "caution": "The crystal's structure or ground state is in some doubt; see the notes after the results.", "values": {"refractive_index_at_long_wavelengths": 2.36, "electronic_permittivity": 5.55, "refractive_index_at_589_nm": 2.48, "refractive_index_at_589_nm_by_polarisation": {"along a": 2.49, "along b": 2.52, "along c": 2.43}, "birefringence_at_long_wavelengths": 0.077, "birefringence_at_589_nm": 0.097, "abbe_number": null, "onset_of_direct_absorption_at_1_per_μm_eV": 3.24, "onset_above_band_gap_eV": 0.82, "onset_of_direct_absorption_at_10_per_μm_eV": 3.92, "direct_absorption_at_589_nm_per_μm": 0, "efficiency_of_an_ideal_solar_cell_0.5_μm_thick_by_direct_absorption_percent": 3.0}, "structure": {"cell": {"a": 12.871, "b": 3.861, "c": 13.034}, "sites": [["Ca", "4c", 0.1307, 0.25, 0.0828], ["Er", "4c", 0.3533, 0.25, 0.2975], ["Er", "4c", 0.3927, 0.25, 0.9168], ["S", "4c", 0.0301, 0.25, 0.8818], ["S", "4c", 0.2426, 0.25, 0.4739], ["S", "4c", 0.2825, 0.25, 0.7379], ["S", "4c", 0.4663, 0.25, 0.1177]], "relaxed_in": "r²SCAN", "starting_structure": "a calculated one from the Materials Project"}, "ground_state": {"method": "r²SCAN", "program": "our DFT code", "energy_above_hull_meV_per_atom": 0, "magnetic_order_without_4f_moments": "none"}, "notes_on_the_results": {"notes": ["Every transition is moved up by 0.52 eV, which makes the least direct gap 2.43 eV, as in HSE06. That is also its band gap.", "The transition across r²SCAN's least direct gap, at Γ, is forbidden or nearly so: its Kane energy 2|p|²/m is under 0.01 eV. The first transition at that point whose mean Kane energy is 1 eV or more lies 1.18 eV higher.", "Direct absorption that is under 1 per μm, but can still matter in a thick piece, begins at the least direct gap of 2.43 eV.", "Some polarisation reaches 1 per μm at 3.10 eV, and at 3.36 eV all of them do, a spread of 0.26 eV. By axis, it is first reached at 3.10 eV along a, 3.25 eV along b and 3.36 eV along c.", "Up to 9 eV, the mean ε₂, smoothed, has peaks of 8.0 at 4.8 eV and 7.5 at 7.1 eV.", "The mean index rises by 0.1053 from 656 to 486 nm, for an Abbe number of 14.1, which doesn't count, since the crystal absorbs at or near those wavelengths.", "Sunlight (AM1.5G) offers 7.1 mA/cm² above the band gap of 2.43 eV, of which a film 500 nm thick on a mirror, with no reflection at its front, absorbs 1.6. With only the radiative loss of a perfect absorber with that gap, a film's efficiency would be 3.0%.", "The remaining notes are on the crystal's structure and ground state.", "Learned potentials relaxed some other structures of this formula and put them higher, and DFT didn't calculate them, so one may still be lower."], "on_the_method": {"known_error": "We have no test with 4f electrons held in the core, and in our tests on 54 other crystals with direct gaps over 1.2 eV, it missed the refractive index measured below the gap by 3% on average."}}, "run_times": {"this_property": ["Our DFT code, HSE06 single point with band energies (28 atoms, 24 k-points, bands at 2 k-points): 4.7 min on 32 vCPUs (AMD EPYC).", "Our DFT code, r²SCAN single point with independent-particle optics (28 atoms, 32 k-points, 180 empty bands): 7.3 min on 16 vCPUs (AMD EPYC).", "Our DFT code, r²SCAN single point with independent-particle optics (28 atoms, 32 k-points, 1 k-point for the optics, 107 empty bands): 62 s on 4 vCPUs (AMD EPYC).", "Together these used 4.5 vCPU-hours."]}}